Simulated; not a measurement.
{"formula": "Zr6CON", "space_group": "P4_2nm", "property": "relaxed structure and formation energy", "method": {"name": "r²SCAN", "program": "dft", "known_error": "On compounds other than oxides and halides in our tests, it missed measured formation enthalpies by 0.06 eV per atom and volumes by 1.6% on average. Its competing phases and elements may have used any of our builds. Put on one zero, their energies agreed within 0.13 meV per atom in nine of ten, but about one magnetic run in fifty ended in another state."}, "notes": ["A learned potential took the relaxation's first steps, and DFT finished it. No distortion of lower symmetry was looked for, except any that an order of spins or orbitals brings, so the crystal may be unstable against one.", "The hull is built from a list of measured and predicted phases of these elements, in the same method. Most of those were relaxed by a learned potential and then loosely by DFT, which in a few left the potential's cell as it was.", "In our tests the cohesive energies of 22 transition metals missed by 0.4 eV per atom on average, and a compound carries its elements' errors in proportion.", "The states at the Fermi level are averaged over about 0.1 eV.", "A label such as Zr1 counts that element's sites, in the structure's order.", "The formation energy is relative to ω-Zr (lower in r²SCAN than its usual form), graphite, O₂ molecules and N₂ molecules.", "Our list of phases has no other structure of this formula, so none was compared."], "values": {"formation_energy_eV_per_atom": -1.358, "energy_above_hull_meV_per_atom": 31, "cohesive_energy_eV_per_atom": 6.85, "band_gap_eV": 0.0, "states_at_fermi_level_per_eV_per_atom": 0.47, "unenhanced_sommerfeld_coefficient_mJ_per_K2_per_mol_of_atoms": 1.1, "density_g_per_cm3": 6.63, "volume_Å3_per_atom": 16.39, "magnetic_order": "none", "dimensions_of_bonding": 3, "is_polar": true, "nearest_neighbours_Å": {"Zr–N": 2.26, "Zr–C": 2.27, "Zr–O": 2.29}, "neighbours": {"Zr1": "1 N at 2.26 Å, 1 O at 2.29 Å, 1 C at 2.29 Å and 11 Zr at 3.11 to 3.35 Å", "Zr2": "1 C at 2.27 Å, 1 N at 2.28 Å, 1 O at 2.30 Å and 11 Zr at 3.15 to 3.33 Å", "Zr3": "1 N at 2.26 Å, 1 O at 2.29 Å, 1 C at 2.30 Å and 11 Zr at 3.17 to 3.35 Å", "C": "6 Zr (2 at 2.27, 2 at 2.29 and 2 at 2.30 Å) [CZr₆ octahedron, angles 85 to 94°]", "O": "6 Zr (4 at 2.29 and 2 at 2.30 Å) [OZr₆ octahedron, angles 86 to 93°]", "N": "6 Zr (4 at 2.26 and 2 at 2.28 Å) [NZr₆ octahedron, angles 87 to 93°]"}, "lowest_mixture_of_other_formulas": [{"formula": "Zr3CN", "space_group": "C2/m", "share_of_atoms": 0.556, "formation_energy_eV_per_atom": -1.285, "structure_is_from": "our own calculations"}, {"formula": "Zr3O", "space_group": "R-3c", "share_of_atoms": 0.444, "formation_energy_eV_per_atom": -1.52, "structure_is_from": "the Materials Project"}], "energy_above_that_mixture_meV_per_atom": 31}, "structure": {"cell": {"a": 5.437, "c": 9.981}, "sites": [["Zr", "4c", 0.2022, 0.2022, 0], ["Zr", "4c", 0.205, 0.205, 0.3303], ["Zr", "4c", 0.2059, 0.2059, 0.664], ["C", "2a", 0, 0, 0.8312], ["O", "2a", 0, 0, 0.4986], ["N", "2a", 0, 0, 0.1645]], "relaxed_in": "r²SCAN", "before_relaxation": {"source": "a calculated one from the Alexandria database", "space_group": "P4_2nm", "cell": {"a": 5.462, "c": 10.024}, "sites": [["Zr", "4c", 0.2023, 0.2023, 0], ["Zr", "4c", 0.2054, 0.2054, 0.3303], ["Zr", "4c", 0.2062, 0.2062, 0.6646], ["C", "2a", 0, 0, 0.8315], ["O", "2a", 0, 0, 0.4989], ["N", "2a", 0, 0, 0.1646]]}}, "notes_on_the_results": {"notes": ["Through its 1 C, 1 O and 1 N, each Zr shares an edge with 1 Zr, and corners with 13 Zr (Zr–N/O/C–Zr 90 to 180°).", "No lower state came from starting with parallel spins."]}, "run_times": {"relaxation_and_ground_state": ["The learned potential PET-MAD, first guess at the structure, which DFT may not use (18 atoms): 16 s on 4 vCPUs (AMD EPYC).", "r²SCAN single point, 5 runs (18 atoms): from 20 s (128 k-points, light settings) to 39 s (294 k-points) on 4 vCPUs (AMD EPYC), summing to 2.8 min.", "r²SCAN relaxation (18 atoms, 128 k-points, 5 steps): 17 s on 16 vCPUs (AMD EPYC).", "r²SCAN single point with band energies (18 atoms, 150 k-points, bands at 97 k-points): 21 s on 16 vCPUs (AMD EPYC).", "Together these used 22 vCPU-minutes."]}}